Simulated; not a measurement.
{"formula": "FeGa2S4", "space_group": "I-4", "property": "effective masses", "method": {"name": "r²SCAN without spin–orbit coupling or phonons, as the bare bands' conductivity masses, averaged over each edge's carriers at 300 K", "program": "The DFT code and BoltzTraP2 26.3.1"}, "notes": ["A carrier's mass is the harmonic mean over directions.", "The distance to the next band is the least at one k-point, among the states within 0.1 eV of the edge.", "The masses are averaged over magnetic domains.", "The moments are held in their order, which a real crystal may have lost at 300 K. Another order, even of nearly the same energy, can halve or double a heavy mass.", "Values are capped at 50 mₑ. A heavier mass is only rough, and the interpolation's noise can make it far too light.", "The remaining notes are on the crystal's structure and ground state.", "r²SCAN can choose the wrong magnetic order, or give one to a crystal that really has none."], "caution": "Some of these results are doubtful; see the notes after them.", "values": {"electron_mass_mₑ": 5.0, "electron_masses_by_direction_mₑ": {"in the ab plane": 8.7, "along c": 2.7}, "electron_density_of_states_mass_mₑ": 5.7, "effective_density_of_conduction_states_at_300_K_per_cm3": 3.4e+20, "distance_to_the_next_conduction_band_of_its_spin_eV": 0.31, "hole_mass_mₑ": 3.4, "hole_masses_by_direction_mₑ": {"in the ab plane": 2.3, "along c": "over 50"}, "hole_density_of_states_mass_mₑ": 6.3, "effective_density_of_valence_states_at_300_K_per_cm3": 4e+20, "distance_to_the_next_valence_band_of_its_spin_eV": 1.07}, "structure": {"cell": {"a": 5.389, "c": 10.209}, "sites": [["Fe", "2a", 0, 0, 0], ["Ga", "2b", 0, 0, 0.5], ["Ga", "2c", 0, 0.5, 0.25], ["S", "8g", 0.252, 0.2553, 0.8716]], "relaxed_in": "r²SCAN", "starting_structure": "a calculated one from the Alexandria database"}, "ground_state": {"method": "r²SCAN", "program": "dft", "energy_above_hull_meV_per_atom": 9, "magnetic_order": "antiferromagnetic"}, "notes_on_the_results": {"notes": ["Holes: 2.27 mₑ in the ab plane and 89 along c, with a harmonic mean of 3.37. Their density-of-states mass, with all bands and valleys, is 6.34 mₑ. At the edge's own wavevector, the next band of its spin lies 1.32 eV lower. Among the states within 0.1 eV of the edge, that vertical distance falls to about 1.07 eV.", "The gap of these bands, 0.65 eV, is well under HSE06's, 2.96, but HSE06 can overstate the gaps of such compounds, so either may be the nearer.", "The magnetic cell is twice as large as the crystal's primitive cell. That folds the bands, so the next band can be the same one, brought from another wavevector.", "The remaining notes are on the crystal's structure and ground state.", "The crystal lies 9 meV per atom above another structure of this formula, one from our own calculations in space group P-42m.", "Without a U, the gap in r²SCAN of a compound with moments on an open d shell can be several times too narrow."], "on_the_method": {"known_error": "We have no test on magnets or on bands as narrow as its electrons' and holes', whose masses depend strongly on the functional, and whose real carriers often hop as small polarons."}}, "run_times": {"this_property": ["r²SCAN single point with band energies, 5 runs (14 atoms, 128 k-points, spin-polarised): from 27 s (bands at 60 k-points) to 60 s (bands at 320 k-points) on 16 vCPUs (AMD EPYC), summing to 3.9 min.", "BoltzTraP2, band interpolation and Boltzmann transport (14 atoms, 6 bands, 414 irreducible k-points): 7 s on 4 vCPUs (AMD EPYC).", "Together these used 62 vCPU-minutes."]}}